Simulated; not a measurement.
{"formula": "Fe3O2F2", "space_group": "Pmma", "property": "a calculation that gave no result", "of": {"calculation": "the spins' linear response", "settings": {"transition": "Curie", "functional": "r2SCAN"}}, "method": {"name": "the spins' linear response, for the crystal as relaxed in r²SCAN+U (U = 2.5 eV on Fe)", "program": "dft"}, "notes": ["The remaining notes are on the crystal's structure and ground state.", "In our tests on oxides, the gap in r²SCAN with a U missed measured ones by 0.5 eV on average, and was about as often too wide as too narrow.", "r²SCAN+U can choose the wrong magnetic order, or give one to a crystal that really has none."], "caution": "The crystal's structure or ground state is in some doubt; see the notes after the results.", "structure": {"cell": {"a": 6.291, "b": 3.193, "c": 8.355}, "sites": [["Fe", "2a", 0, 0, 0], ["Fe", "2e", 0.25, 0, 0.3183], ["Fe", "2f", 0.25, 0.5, 0.7296], ["O", "4i", 0.0349, 0, 0.7683], ["F", "2f", 0.25, 0.5, 0.0172], ["F", "2f", 0.25, 0.5, 0.4783]], "relaxed_in": "r²SCAN+U (U = 2.5 eV on Fe)", "starting_structure": "a calculated one from the Materials Project"}, "ground_state": {"method": "r²SCAN+U", "program": "dft", "energy_above_hull_meV_per_atom": 57, "magnetic_order": "ferrimagnetic"}, "notes_on_the_results": {"notes": ["The calculation in r²SCAN gave no ordering temperature. The response leaves out the U with which the crystal was relaxed. In this calculation its electrons settled in a metallic state, which is probably not their lowest, so there are no values.", "The remaining notes are on the crystal's structure and ground state.", "Another structure of this formula, one from the Materials Project in space group P2_1/c, lies 12 meV per atom below the crystal.", "The lowest calculated mixture of competing phases rests on the fitted energy of Fe, with which that metal's compounds are usually off by 0.1 eV for each of its atoms, and seldom by over 0.3. Alloys and other metal-rich compounds of Fe are left out in r²SCAN+U, and one of them might lower the mixture.", "In its magnetic order, a distortion strains the crystal by up to 0.3% and shifts atoms by up to 0.02 Å, which is averaged out in the structure that is given."]}, "run_times": {"this_calculation": ["r²SCAN single point (14 atoms, 100 k-points, spin-polarised, light settings): 39 s on 4 vCPUs (AMD EPYC)."]}}